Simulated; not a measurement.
{"formula": "NaAsSe3", "space_group": "P2_1", "property": "refractive index and optical absorption", "method": {"name": "r²SCAN+rVV10 by independent particles, moved to HSE06's gap, without excitons, local fields, phonons or spin–orbit coupling", "program": "dft", "known_error": "In our tests on 54 crystals with direct gaps over 1.2 eV, it missed the refractive index measured below the gap by 3% on average, while Abbe numbers were about a quarter too high, and absorption near the edge was often only half the measured."}, "notes": ["The onsets share the error of HSE06's gap. In our tests on 150 semiconductors to which it gave 1 to 4 eV, HSE06 missed the measured gap by 0.3 eV on average, and was up to about 1 eV too narrow in ionic ones.", "Coordinates of k are in the reciprocal axes of the conventional cell."], "caution": "The crystal's structure or ground state is in some doubt; see the notes after the results.", "structure": {"cell": {"a": 5.392, "b": 5.707, "c": 8.755, "beta": 92.6}, "sites": [["Na", "2a", 0.1082, 0, 0.3532], ["As", "2a", 0.3257, 0.8837, 0.906], ["Se", "2a", 0.1052, 0.5029, 0.336], ["Se", "2a", 0.2883, 0.3047, 0.9457], ["Se", "2a", 0.4788, 0.8711, 0.6485]], "relaxed_in": "r²SCAN+rVV10", "starting_structure": "a calculated one from the Alexandria database"}, "values": {"refractive_index_at_long_wavelengths": 2.93, "electronic_permittivity": 8.6, "refractive_index_at_589_nm": 3.27, "refractive_index_at_589_nm_by_polarisation": {"at 20° from c": 2.97, "at 23° from a": 3.62, "along b": 3.29}, "birefringence_at_long_wavelengths": 0.777, "birefringence_at_589_nm": 0.651, "abbe_number": null, "onset_of_direct_absorption_at_1_per_μm_eV": 1.49, "onset_above_band_gap_eV": 0.08, "onset_of_direct_absorption_at_10_per_μm_eV": 1.89, "direct_absorption_at_589_nm_per_μm": 17, "efficiency_of_an_ideal_solar_cell_0.5_μm_thick_by_direct_absorption_percent": 29.6}, "ground_state": {"method": "r²SCAN+rVV10", "program": "dft", "energy_above_hull_meV_per_atom": 93, "magnetic_order": "none"}, "notes_on_the_results": {"notes": ["Every transition is moved up by 0.49 eV, which makes the least direct gap 1.48 eV, as in HSE06. The band gap in HSE06 is 1.41 eV, and without phonons nothing is absorbed between the two.", "The transition across r²SCAN+rVV10's least direct gap, at the zone-boundary point k = (0.5, 0, 0), is allowed: its Kane energy 2|p|²/m is 1.99 eV, as a mean over polarisations.", "Some polarisation reaches 1 per μm at 1.48 eV, and at 1.71 eV all of them do, a spread of 0.23 eV. The first polarisation lies perpendicular to the bc plane and the last at 4° from c, 88° apart.", "Up to 8 eV, the mean ε₂, smoothed by 0.1 eV, has a peak of 11 at 4.0 eV.", "Light of 589 nm lies above the direct gap, so the index there is the real part of a complex one, which we haven't tested and which can change fast with the wavelength. The mean index doesn't rise from 656 nm to 486, where it is 3.72 and 3.15, so it has no Abbe number.", "Sunlight (AM1.5G) offers 32.6 mA/cm² above the band gap of 1.41 eV, of which a film 500 nm thick on a mirror, with no reflection at its front, absorbs 29.0 by direct transitions. With only the radiative loss of a perfect absorber with that gap, a film's efficiency would be 29.6%.", "The remaining notes are on the crystal's structure and ground state.", "At its size, the gap in r²SCAN+rVV10 is typically 20 to 40% too narrow, by our tests, and can be under half the real one."]}, "run_times": {"this_property": ["HSE06 single point with band energies (10 atoms, 60 k-points, bands at 8 k-points): 55 s on 16 vCPUs (Intel Xeon).", "r²SCAN+rVV10 single point with independent-particle optics (10 atoms, 72 k-points, 36-point k-mesh for the optics, 121 bands, k·p interpolation between the k-points): 81 s on 4 vCPUs (Intel Xeon).", "r²SCAN+rVV10 single point with independent-particle optics (10 atoms, 72 k-points, 1 k-point for the optics, 16 empty bands): 72 s on 4 vCPUs (Intel Xeon).", "Together these used 25 vCPU-minutes."]}}